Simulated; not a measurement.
{"formula": "BiCoS", "space_group": "P2_13", "property": "orbital make-up of the electronic states", "method": {"name": "r²SCAN, with Löwdin's projections of the states", "program": "our DFT code", "known_error": "In our tests on 61 crystals, our DFT code and VASP agreed within 0.05 eV on a centre and 1 point on a share nine times in ten, but another choice of orbitals often changes a share by 10 to 60% of itself, and typically moves a centre by 0.1 eV, or by 0.3 for an early metal's d and 0.7 for a metal's p."}, "notes": ["Our DFT code projects the states on free atoms' orbitals, made orthogonal by Löwdin's method, and our own script averages over energy, so counts and shares are approximate.", "A shell's centre is the mean energy of the middle 80% of its filled states, over all its element's atoms, and its marks are the means around their 10% and 90% points. Its count includes its share of the bonds, so a formally empty shell has one too.", "Energies are from the valence-band top, and states are counted down to −12 eV, or −17 for Bi 6s, Bi 6p and S 3p. A shell may have gaps between its marks, so its centre is a mean and needn't be a level. Weight in a distant band can pull a mark far out, and the centre too.", "The shares of the highest filled and the lowest empty state are means over any states that are degenerate with them. Those within 0.3 eV can differ, since a flatter band nearby can outweigh that state.", "The rest of the states lies in shells that aren't named, such as most elements' outer s, or in no orbital, as between the atoms. Most metals' empty p shells aren't projected on, so their neighbours' counts and shares take in part of that weight.", "These states are calculated without spin–orbit coupling, which would split Bi 6p.", "The remaining notes are on the crystal's structure and ground state.", "Without spin–orbit coupling, the gap in r²SCAN of a compound of Pb, Bi or Po can be far wider than the real one, as it is in PbTe and Bi₂Te₃.", "With spin–orbit coupling a gap in r²SCAN is usually too narrow, so it needn't be nearer the real one than the gap without."], "caution": "The crystal's structure or ground state is in some doubt; see the notes after the results.", "structure": {"cell": {"a": 5.957}, "sites": [["Bi", "4a", 0.3659, 0.3659, 0.3659], ["Co", "4a", 0.0267, 0.0267, 0.0267], ["S", "4a", 0.6227, 0.6227, 0.6227]], "relaxed_in": "r²SCAN", "starting_structure": "a calculated one from the Alexandria database"}, "values": {"filled_shells": {"Bi 6s": {"electrons_per_atom": 1.8, "centre_eV": -10.82, "lower_mark_eV": -13.0, "upper_mark_eV": -6.4}, "Bi 6p": {"electrons_per_atom": 2.9, "centre_eV": -3.29, "lower_mark_eV": null, "upper_mark_eV": -0.8}, "Co 3d": {"electrons_per_atom": 7.9, "centre_eV": -1.41, "lower_mark_eV": -3.5, "upper_mark_eV": -0.6}, "S 3p": {"electrons_per_atom": 4.6, "centre_eV": -4.27, "lower_mark_eV": -6.5, "upper_mark_eV": -1.4}}, "shares_within_0.3_eV_of_the_valence_band_top_percent": {"Co 3d": 49, "Bi 6p": 23, "S 3p": 21, "Bi 6s": 1, "the rest": 5}, "shares_within_0.3_eV_of_the_conduction_band_bottom_percent": {"Co 3d": 69, "S 3p": 12, "Bi 6p": 9, "Bi 6s": 4, "the rest": 5}, "shares_of_the_highest_filled_state_percent": {"Co 3d": 39, "Bi 6p": 28, "S 3p": 26, "the rest": 6}, "shares_of_the_lowest_empty_state_percent": {"Co 3d": 76, "Bi 6p": 8, "S 3p": 7, "Bi 6s": 3, "the rest": 5}}, "ground_state": {"method": "r²SCAN", "program": "our DFT code", "energy_above_hull_meV_per_atom": 157, "magnetic_order": "none"}, "notes_on_the_results": {"notes": ["Part of Bi 6p lies far down, among the s bands, which pull its lower mark down to −8.6 eV, so that isn't given as a value.", "The remaining notes are on the crystal's structure and ground state.", "Another structure of this formula, one built by analogy with a form of CoSbS, in space group Pbca, lies 16 meV per atom below the crystal."]}, "run_times": {"this_property": ["Our DFT code, r²SCAN single point with density of states (12 atoms, 5×5×5 k-mesh, 10×10×10 k-mesh for the density of states): 22 s on 16 vCPUs (AMD EPYC)."]}}